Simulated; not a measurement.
{"formula": "Y2TiIr4Si3", "space_group": "P-4m2", "property": "electric field gradients and quadrupole couplings", "method": {"name": "r²SCAN", "program": "dft", "known_error": "These runs use's own PAW data, which differ from the ground state's."}, "notes": ["The gradients are for atoms at rest. Vzz is the tensor's principal value of largest size. A coupling is the size of eQVzz/h, for the isotope's tabulated quadrupole moment Q (Stone, IAEA, INDC(NDS)-0833, 2021). A site's number counts its element's sites in the structure's order.", "Spin–orbit coupling is left out, which can move the gradients at and beside Ir. In our tests it moved some heavy elements' by next to nothing, and Bi's in Bi₂Se₃ by over half."], "caution": "Some of these results are doubtful; see the notes after them.", "values": {"sites": {"Y": {"Vzz_1e21_V_per_m2": 4.02, "asymmetry": 0.03}, "Ti": {"Vzz_1e21_V_per_m2": 1.71, "asymmetry": 0.0, "isotope": "49Ti", "quadrupole_coupling_size_MHz": 10.2, "highest_NQR_line_MHz": 2.19}, "Ir1": {"Vzz_1e21_V_per_m2": 16.5, "asymmetry": 0.0, "Vzz_axis": "along c", "isotope": "191Ir", "quadrupole_coupling_size_MHz": 325, "highest_NQR_line_MHz": 163}, "Ir2": {"Vzz_1e21_V_per_m2": 15.2, "asymmetry": 0.0, "Vzz_axis": "along c", "isotope": "191Ir", "quadrupole_coupling_size_MHz": 299, "highest_NQR_line_MHz": 150}, "Ir3": {"Vzz_1e21_V_per_m2": 43.5, "asymmetry": 0.01, "Vzz_axis": "at right angles to c", "isotope": "191Ir", "quadrupole_coupling_size_MHz": 857, "highest_NQR_line_MHz": 429}, "Si1": {"Vzz_1e21_V_per_m2": 0.49, "asymmetry": 0.0}, "Si2": {"Vzz_1e21_V_per_m2": -2.24, "asymmetry": 0.18}}}, "structure": {"cell": {"a": 4.052, "c": 10.37}, "sites": [["Y", "2g", 0, 0.5, 0.2595], ["Ti", "1a", 0, 0, 0], ["Ir", "1c", 0.5, 0.5, 0.5], ["Ir", "1d", 0, 0, 0.5], ["Ir", "2g", 0, 0.5, 0.8569], ["Si", "1b", 0.5, 0.5, 0], ["Si", "2g", 0, 0.5, 0.6256]], "relaxed_in": "r²SCAN", "starting_structure": "a calculated one from the Alexandria database"}, "ground_state": {"method": "r²SCAN", "program": "dft", "energy_above_hull_meV_per_atom": 0, "magnetic_order": "none"}, "notes_on_the_results": {"notes": ["By Löwdin's projections in the DFT code, Ir1's d orbitals hold 8.12 electrons, and dxy + dx²−y² − (dxz + dyz)/2 − dz² is −0.20, with z along the axis of Vzz; Ir2's d orbitals hold 8.11 electrons, and dxy + dx²−y² − (dxz + dyz)/2 − dz² is −0.15, with z along the axis of Vzz; Ir3's d orbitals hold 8.12 electrons, and dxy + dx²−y² − (dxz + dyz)/2 − dz² is −0.04, with z along the axis of Vzz. These counts move charge from anions to cations, so they compare only between sites with like neighbours, and to about 0.03 electron. A positive imbalance makes Vzz more positive, but uneven p orbitals, which aren't counted, often outweigh it.", "The gradient at Ir1, Ir2 and Ir3 is less sure than the known error says.", "At Y, Ti, Si1 and Si2, a coarser mesh of k-points may change the gradient by up to a quarter, or by 0.04 × 10²¹ V/m² where it is small."]}, "run_times": {"this_property": ["r²SCAN single point with electric field gradients (10 atoms, 2,312 k-points): 1.9 min on 4 vCPUs (Intel Xeon).", "r²SCAN single point with electric field gradients on a coarser k-mesh as a check (10 atoms, 1,152 k-points): 90 s on 4 vCPUs (Intel Xeon).", "r²SCAN single point (10 atoms, 576 k-points): 28 s on 4 vCPUs (AMD EPYC).", "Together these used 16 vCPU-minutes."]}}